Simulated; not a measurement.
{"material": "amorphous Al₀.₈Zr₀.₂O₁.₃₇N₀.₁₅ on GaN", "family": "amorphous insulators on GaN and silicon carbide", "design": {"channel": "GaN", "host": "Al", "guest": "Zr", "share": 0.2, "nitrogen": 0.1}, "what": "one periodic stack of amorphous Al₀.₈Zr₀.₂O₁.₃₇N₀.₁₅ and GaN(0001), with two interfaces", "formula": "Al40Ga120Zr10H18N128O77", "method": "Quenched from the melt with the learned potential PET-MAD, and partly relaxed in r²SCAN with the channel's inner planes held. The barriers use this stack's line-up, HSE06 edges for the channel, and dielectric-dependent PBE0 edges for the vibrating glass. The channel is two mirrored halves, whose backs are capped with hydrogen and face each other across a gap.", "check_against_measurements": {"summary": "Barriers for holes were compared with 18 photoemission values from three groups, mostly of simple oxides on GaN. A change of insulator within one group's values was 0.63 eV off, against 1.03 eV for predicting no change, but among the metal oxides alone it was hardly better than predicting no change. Barriers for electrons failed the same check (1.6 eV off, no better than no change), and oxynitrides, the interface's own dipole and the other properties are unchecked.", "properties": {"barrier for holes": {"bar": "missed, with an error in a change of 0.63 eV, where 0.5 was allowed and predicting no change gives 1.03", "least_change_taken_as_resolved": "0.65 eV"}}, "failed": {"barrier for electrons": "an error in a change of 1.63 eV, against a bar of 0.50 and 1.60 for predicting no change"}}, "caveats": ["The hybrid's gaps of these glasses can miss those of real films by about 2 eV either way. Silica's is 9.9 eV against a measured 8.9 (Afanas'ev and Stesmans, 2000), and MgO's barriers on GaN are 2.3 eV for holes and 0.1 for electrons, against a measured 1.2 and 2.8 (Supardan and colleagues, 2019)."], "caution": "Some of these results are doubtful; see the notes after them.", "against_photoemission": "This very pair wasn't compared. In the check's Al₂O₃ on GaN, the insulator's conduction edge over the channel's valence edge is 0.13 eV above the median of 3 series of measurements (whose values span 0.8 eV), and the barrier for holes is within 0.1 eV of the median of 2 series of measurements (whose values span 0.8 eV). Nitrogen moves the valence edge, and this design may miss by another amount.", "quench_ps": 13.8, "barriers_ev": {"electrons": 2.051, "holes": 0.942}, "r2scan_gap_at_one_k_point_ev": 1.324, "largest_force_left_ev_angstrom": 0.085, "structure_from_learned_potential": {"lattice_angstrom": [[9.567, 5.524, 0.0], [-9.567, 5.524, 0.0], [0.0, 0.0, 45.857]], "sites_fractional": [["Ga", 0.9968, 0.4969, 0.6123], ["Ga", 0.1665, 0.8339, 0.6086], ["Ga", 0.0006, 0.003, 0.611], ["Ga", 0.1689, 0.3336, 0.6134], ["Ga", 0.3222, 0.6627, 0.6116], ["Ga", 0.3272, 0.166, 0.6108], ["Ga", 0.4956, 0.5001, 0.6126], ["Ga", 0.657, 0.8316, 0.6143], ["Ga", 0.4995, 0.0039, 0.6083], ["Ga", 0.6621, 0.3322, 0.6093], ["Ga", 0.8322, 0.672, 0.6094], ["Ga", 0.829, 0.163, 0.6131], ["N", 0.1577, 0.6633, 0.5964], ["N", 0.3312, 0.0021, 0.5965], ["N", 0.1642, 0.1685, 0.5971], ["N", 0.3309, 0.5009, 0.5984], ["N", 0.4914, 0.8303, 0.5981], ["N", 0.4954, 0.3344, 0.5978], ["N", 0.661, 0.6673, 0.5985], ["N", 0.8286, 0.9959, 0.5995], ["N", 0.6682, 0.1685, 0.596], ["N", 0.8312, 0.5019, 0.5984], ["N", 0.0006, 0.8371, 0.5966], ["N", 0.9997, 0.3299, 0.599], ["Ga", 0.1654, 0.6657, 0.5545], ["Ga", 0.3332, 0.0007, 0.5542], ["Ga", 0.1663, 0.1673, 0.5549], ["Ga", 0.3328, 0.4997, 0.5556], ["Ga", 0.499, 0.8322, 0.5553], ["Ga", 0.4993, 0.3338, 0.555], ["Ga", 0.6651, 0.6669, 0.5555], ["Ga", 0.8323, 0.9993, 0.556], ["Ga", 0.6678, 0.1671, 0.5542], ["Ga", 0.8339, 0.5004, 0.5552], ["Ga", 0.0003, 0.8343, 0.5544], ["Ga", 0.0002, 0.3324, 0.556], ["N", 0.0, 0.5, 0.5413], ["N", 0.1667, 0.8333, 0.5413], ["N", 0.0, 0.0, 0.5413], ["N", 0.1667, 0.3333, 0.5413], ["N", 0.3333, 0.6667, 0.5413], ["N", 0.3333, 0.1667, 0.5413], ["N", 0.5, 0.5, 0.5413], ["N", 0.6667, 0.8333, 0.5413], ["N", 0.5, 0.0, 0.5413], ["N", 0.6667, 0.3333, 0.5413], ["N", 0.8333, 0.6667, 0.5413], ["N", 0.8333, 0.1667, 0.5413], ["Ga", 0.0, 0.5, 0.4986], ["Ga", 0.1667, 0.8333, 0.4986], ["Ga", 0.0, 0.0, 0.4986], ["Ga", 0.1667, 0.3333, 0.4986], ["Ga", 0.3333, 0.6667, 0.4986], ["Ga", 0.3333, 0.1667, 0.4986], ["Ga", 0.5, 0.5, 0.4986], ["Ga", 0.6667, 0.8333, 0.4986], ["Ga", 0.5, 0.0, 0.4986], ["Ga", 0.6667, 0.3333, 0.4986], ["Ga", 0.8333, 0.6667, 0.4986], ["Ga", 0.8333, 0.1667, 0.4986], ["N", 0.1667, 0.6667, 0.4846], ["N", 0.3333, 1.0, 0.4846], ["N", 0.1667, 0.1667, 0.4846], ["N", 0.3333, 0.5, 0.4846], ["N", 0.5, 0.8333, 0.4846], ["N", 0.5, 0.3333, 0.4846], ["N", 0.6667, 0.6667, 0.4846], ["N", 0.8333, 1.0, 0.4846], ["N", 0.6667, 0.1667, 0.4846], ["N", 0.8333, 0.5, 0.4846], ["N", 0.0, 0.8333, 0.4846], ["N", 1.0, 0.3333, 0.4846], ["Ga", 0.1667, 0.6667, 0.4419], ["Ga", 0.3333, 1.0, 0.4419], ["Ga", 0.1667, 0.1667, 0.4419], ["Ga", 0.3333, 0.5, 0.4419], ["Ga", 0.5, 0.8333, 0.4419], ["Ga", 0.5, 0.3333, 0.4419], ["Ga", 0.6667, 0.6667, 0.4419], ["Ga", 0.8333, 1.0, 0.4419], ["Ga", 0.6667, 0.1667, 0.4419], ["Ga", 0.8333, 0.5, 0.4419], ["Ga", 0.0, 0.8333, 0.4419], ["Ga", 1.0, 0.3333, 0.4419], ["N", 0.0, 0.5, 0.428], ["N", 0.1667, 0.8333, 0.428], ["N", 0.0, 0.0, 0.428], ["N", 0.1667, 0.3333, 0.428], ["N", 0.3333, 0.6667, 0.428], ["N", 0.3333, 0.1667, 0.428], ["N", 0.5, 0.5, 0.428], ["N", 0.6667, 0.8333, 0.428], ["N", 0.5, 0.0, 0.428], ["N", 0.6667, 0.3333, 0.428], ["N", 0.8333, 0.6667, 0.428], ["N", 0.8333, 0.1667, 0.428], ["Ga", 0.0, 0.5, 0.3853], ["Ga", 0.1667, 0.8333, 0.3853], ["Ga", 0.0, 0.0, 0.3853], ["Ga", 0.1667, 0.3333, 0.3853], ["Ga", 0.3333, 0.6667, 0.3853], ["Ga", 0.3333, 0.1667, 0.3853], ["Ga", 0.5, 0.5, 0.3853], ["Ga", 0.6667, 0.8333, 0.3853], ["Ga", 0.5, 0.0, 0.3853], ["Ga", 0.6667, 0.3333, 0.3853], ["Ga", 0.8333, 0.6667, 0.3853], ["Ga", 0.8333, 0.1667, 0.3853], ["N", 0.1667, 0.6667, 0.3713], ["N", 0.3333, 1.0, 0.3713], ["N", 0.1667, 0.1667, 0.3713], ["N", 0.3333, 0.5, 0.3713], ["N", 0.5, 0.8333, 0.3713], ["N", 0.5, 0.3333, 0.3713], ["N", 0.6667, 0.6667, 0.3713], ["N", 0.8333, 1.0, 0.3713], ["N", 0.6667, 0.1667, 0.3713], ["N", 0.8333, 0.5, 0.3713], ["N", 0.0, 0.8333, 0.3713], ["N", 1.0, 0.3333, 0.3713], ["H", 0.3333, 1.0, 0.3491], ["H", 0.1667, 0.1667, 0.3491], ["H", 0.3333, 0.5, 0.3491], ["H", 0.5, 0.8333, 0.3491], ["H", 0.6667, 0.6667, 0.3491], ["H", 0.6667, 0.1667, 0.3491], ["H", 0.8333, 0.5, 0.3491], ["H", 0.0, 0.8333, 0.3491], ["H", 1.0, 0.3333, 0.3491], ["Ga", 0.005, 0.5038, 0.9994], ["Ga", 0.1662, 0.8349, 0.0007], ["Ga", 0.0005, 0.0008, 0.0003], ["Ga", 0.1704, 0.3337, 0.0029], ["Ga", 0.3371, 0.671, 0.9998], ["Ga", 0.3381, 0.1706, 0.9999], ["Ga", 0.506, 0.5026, 0.0028], ["Ga", 0.6678, 0.835, 0.0028], ["Ga", 0.4997, 0.0028, 0.9969], ["Ga", 0.6725, 0.3343, 0.9948], ["Ga", 0.8399, 0.6695, 0.9986], ["Ga", 0.8355, 0.1664, 0.9993], ["N", 0.1694, 0.6685, 0.0135], ["N", 0.3339, 0.0022, 0.0134], ["N", 0.1705, 0.1669, 0.0149], ["N", 0.3369, 0.5032, 0.0143], ["N", 0.5009, 0.8378, 0.0141], ["N", 0.5075, 0.3342, 0.0131], ["N", 0.6742, 0.6698, 0.0146], ["N", 0.8353, 0.0022, 0.0148], ["N", 0.6686, 0.1693, 0.0126], ["N", 0.8354, 0.4995, 0.0122], ["N", 0.0005, 0.8342, 0.0146], ["N", 0.0023, 0.3362, 0.0141], ["Ga", 0.1668, 0.6666, 0.0564], ["Ga", 0.334, 0.0004, 0.0561], ["Ga", 0.1673, 0.1659, 0.057], ["Ga", 0.3338, 0.5009, 0.057], ["Ga", 0.4998, 0.8348, 0.0565], ["Ga", 0.5018, 0.3325, 0.0561], ["Ga", 0.6688, 0.6675, 0.057], ["Ga", 0.8341, 0.0011, 0.057], ["Ga", 0.6665, 0.1673, 0.0553], ["Ga", 0.8327, 0.4991, 0.0555], ["Ga", 0.9997, 0.8332, 0.0567], ["Ga", 0.9993, 0.3334, 0.0566], ["N", 0.0, 0.5, 0.0706], ["N", 0.1667, 0.8333, 0.0706], ["N", 0.0, 0.0, 0.0706], ["N", 0.1667, 0.3333, 0.0706], ["N", 0.3333, 0.6667, 0.0706], ["N", 0.3333, 0.1667, 0.0706], ["N", 0.5, 0.5, 0.0706], ["N", 0.6667, 0.8333, 0.0706], ["N", 0.5, 0.0, 0.0706], ["N", 0.6667, 0.3333, 0.0706], ["N", 0.8333, 0.6667, 0.0706], ["N", 0.8333, 0.1667, 0.0706], ["Ga", 0.0, 0.5, 0.1133], ["Ga", 0.1667, 0.8333, 0.1133], ["Ga", 0.0, 0.0, 0.1133], ["Ga", 0.1667, 0.3333, 0.1133], ["Ga", 0.3333, 0.6667, 0.1133], ["Ga", 0.3333, 0.1667, 0.1133], ["Ga", 0.5, 0.5, 0.1133], ["Ga", 0.6667, 0.8333, 0.1133], ["Ga", 0.5, 0.0, 0.1133], ["Ga", 0.6667, 0.3333, 0.1133], ["Ga", 0.8333, 0.6667, 0.1133], ["Ga", 0.8333, 0.1667, 0.1133], ["N", 0.1667, 0.6667, 0.1272], ["N", 0.3333, 1.0, 0.1272], ["N", 0.1667, 0.1667, 0.1272], ["N", 0.3333, 0.5, 0.1272], ["N", 0.5, 0.8333, 0.1272], ["N", 0.5, 0.3333, 0.1272], ["N", 0.6667, 0.6667, 0.1272], ["N", 0.8333, 1.0, 0.1272], ["N", 0.6667, 0.1667, 0.1272], ["N", 0.8333, 0.5, 0.1272], ["N", 0.0, 0.8333, 0.1272], ["N", 1.0, 0.3333, 0.1272], ["Ga", 0.1667, 0.6667, 0.1699], ["Ga", 0.3333, 1.0, 0.1699], ["Ga", 0.1667, 0.1667, 0.1699], ["Ga", 0.3333, 0.5, 0.1699], ["Ga", 0.5, 0.8333, 0.1699], ["Ga", 0.5, 0.3333, 0.1699], ["Ga", 0.6667, 0.6667, 0.1699], ["Ga", 0.8333, 1.0, 0.1699], ["Ga", 0.6667, 0.1667, 0.1699], ["Ga", 0.8333, 0.5, 0.1699], ["Ga", 0.0, 0.8333, 0.1699], ["Ga", 1.0, 0.3333, 0.1699], ["N", 0.0, 0.5, 0.1839], ["N", 0.1667, 0.8333, 0.1839], ["N", 0.0, 0.0, 0.1839], ["N", 0.1667, 0.3333, 0.1839], ["N", 0.3333, 0.6667, 0.1839], ["N", 0.3333, 0.1667, 0.1839], ["N", 0.5, 0.5, 0.1839], ["N", 0.6667, 0.8333, 0.1839], ["N", 0.5, 0.0, 0.1839], ["N", 0.6667, 0.3333, 0.1839], ["N", 0.8333, 0.6667, 0.1839], ["N", 0.8333, 0.1667, 0.1839], ["Ga", 0.0, 0.5, 0.2265], ["Ga", 0.1667, 0.8333, 0.2265], ["Ga", 0.0, 0.0, 0.2265], ["Ga", 0.1667, 0.3333, 0.2265], ["Ga", 0.3333, 0.6667, 0.2265], ["Ga", 0.3333, 0.1667, 0.2265], ["Ga", 0.5, 0.5, 0.2265], ["Ga", 0.6667, 0.8333, 0.2265], ["Ga", 0.5, 0.0, 0.2265], ["Ga", 0.6667, 0.3333, 0.2265], ["Ga", 0.8333, 0.6667, 0.2265], ["Ga", 0.8333, 0.1667, 0.2265], ["N", 0.1667, 0.6667, 0.2405], ["N", 0.3333, 1.0, 0.2405], ["N", 0.1667, 0.1667, 0.2405], ["N", 0.3333, 0.5, 0.2405], ["N", 0.5, 0.8333, 0.2405], ["N", 0.5, 0.3333, 0.2405], ["N", 0.6667, 0.6667, 0.2405], ["N", 0.8333, 1.0, 0.2405], ["N", 0.6667, 0.1667, 0.2405], ["N", 0.8333, 0.5, 0.2405], ["N", 0.0, 0.8333, 0.2405], ["N", 1.0, 0.3333, 0.2405], ["H", 0.3333, 1.0, 0.2627], ["H", 0.1667, 0.1667, 0.2627], ["H", 0.3333, 0.5, 0.2627], ["H", 0.5, 0.8333, 0.2627], ["H", 0.6667, 0.6667, 0.2627], ["H", 0.6667, 0.1667, 0.2627], ["H", 0.8333, 0.5, 0.2627], ["H", 0.0, 0.8333, 0.2627], ["H", 1.0, 0.3333, 0.2627], ["N", 0.8371, 0.9968, 0.745], ["O", 0.0963, 0.2005, 0.7641], ["O", 0.659, 0.5895, 0.7756], ["O", 0.6796, 0.5412, 0.914], ["Al", 0.5984, 0.5801, 0.8129], ["Al", 0.0087, 0.3225, 0.9481], ["Al", 0.7431, 0.7068, 0.898], ["O", 0.6689, 0.2525, 0.8022], ["Zr", 0.9436, 0.6383, 0.853], ["Al", 0.0153, 0.8458, 0.6632], ["Al", 0.3117, 0.5276, 0.7874], ["O", 0.931, 0.5454, 0.7376], ["Al", 0.6692, 0.8751, 0.7288], ["Al", 0.8405, 0.8925, 0.845], ["Al", 0.7631, 0.4269, 0.72], ["N", 0.4623, 0.0337, 0.756], ["O", 0.8891, 0.4291, 0.8447], ["Al", 0.6041, 0.9777, 0.8795], ["N", 0.6176, 0.3689, 0.7466], ["O", 0.2891, 0.2822, 0.7015], ["Al", 0.2784, 0.4237, 0.8407], ["O", 0.6209, 0.828, 0.6539], ["O", 0.3852, 0.4786, 0.7568], ["Al", 0.2488, 0.7662, 0.6713], ["Al", 0.2669, 0.9701, 0.7636], ["Al", 0.5476, 0.4921, 0.7464], ["Zr", 0.4987, 0.3553, 0.9315], ["O", 0.2284, 0.281, 0.8627], ["O", 0.0812, 0.3983, 0.9129], ["O", 0.1541, 0.8301, 0.9603], ["Zr", 0.7573, 0.4676, 0.7896], ["O", 0.6683, 0.7505, 0.8245], ["O", 0.2962, 0.0594, 0.856], ["Al", 0.1743, 0.1666, 0.6724], ["O", 0.2404, 0.7046, 0.9089], ["O", 0.797, 0.1555, 0.6528], ["Zr", 0.3193, 0.9073, 0.9303], ["O", 0.1525, 0.191, 0.9102], ["O", 0.291, 0.5384, 0.6957], ["O", 0.3827, 0.4604, 0.915], ["Al", 0.8056, 0.3121, 0.6646], ["Al", 0.083, 0.5593, 0.9213], ["O", 0.2261, 0.8275, 0.7389], ["O", 0.4149, 0.4846, 0.8155], ["Al", 0.0051, 0.4106, 0.8194], ["Al", 0.9326, 0.9096, 0.7254], ["O", 0.902, 0.2761, 0.7533], ["Al", 0.1615, 0.1617, 0.9473], ["O", 0.0518, 0.0825, 0.7073], ["O", 0.9407, 0.5703, 0.9068], ["O", 0.6247, 0.1451, 0.86], ["O", 0.4788, 0.154, 0.7004], ["O", 0.8827, 0.8429, 0.9167], ["Al", 0.3653, 0.4415, 0.6815], ["O", 0.6512, 0.3079, 0.6497], ["O", 0.918, 0.9453, 0.8058], ["O", 0.5258, 0.519, 0.9628], ["O", 0.1738, 0.9597, 0.9139], ["O", 0.5161, 0.541, 0.7101], ["Al", 0.0536, 0.722, 0.7237], ["Al", 0.3523, 0.5847, 0.7314], ["Al", 0.4608, 0.1237, 0.8736], ["O", 0.6267, 0.7694, 0.9069], ["Zr", 0.8778, 0.1763, 0.7159], ["O", 0.006, 0.9898, 0.861], ["O", 0.2951, 0.1294, 0.747], ["O", 0.1793, 0.9259, 0.7977], ["O", 0.0051, 0.8221, 0.7004], ["O", 0.4455, 0.9844, 0.895], ["O", 0.7794, 0.2954, 0.7022], ["O", 0.1606, 0.834, 0.6499], ["O", 0.818, 0.7225, 0.8637], ["O", 0.4832, 0.7704, 0.7354], ["Al", 0.2625, 0.9168, 0.8315], ["O", 0.9699, 0.4534, 0.6522], ["N", 0.6824, 0.3396, 0.9505], ["Al", 0.1222, 0.4974, 0.6786], ["O", 0.1697, 0.4342, 0.8128], ["O", 0.7534, 0.5303, 0.6928], ["N", 0.1562, 0.7398, 0.8495], ["O", 0.0472, 0.0129, 0.6513], ["O", 0.9971, 0.8395, 0.7534], ["Al", 0.0172, 0.4602, 0.7557], ["Zr", 0.6805, 0.6433, 0.6793], ["Al", 0.5596, 0.0754, 0.7901], ["O", 0.3331, 0.2037, 0.9588], ["Al", 0.4081, 0.8844, 0.73], ["O", 0.0344, 0.3368, 0.6975], ["O", 0.7254, 0.9609, 0.8551], ["O", 0.3526, 0.68, 0.9594], ["Al", 0.5774, 0.9459, 0.6713], ["N", 0.8409, 0.1682, 0.9574], ["O", 0.663, 0.8251, 0.9621], ["Al", 0.8092, 0.524, 0.9349], ["O", 0.9171, 0.6819, 0.8101], ["O", 0.4039, 0.8637, 0.6909], ["O", 0.4085, 0.7046, 0.796], ["Zr", 0.9078, 0.1039, 0.7839], ["O", 0.6723, 0.0053, 0.7929], ["O", 0.8806, 0.6739, 0.9585], ["Al", 0.4788, 0.1889, 0.7364], ["O", 0.0201, 0.4875, 0.9579], ["Al", 0.0225, 0.8591, 0.9405], ["Al", 0.1636, 0.0913, 0.8779], ["Zr", 0.5498, 0.8437, 0.8216], ["O", 0.118, 0.6483, 0.6952], ["O", 0.205, 0.3265, 0.6532], ["O", 0.8943, 0.2274, 0.8196], ["Zr", 0.4859, 0.645, 0.9382], ["O", 0.4326, 0.9692, 0.8168], ["O", 0.7022, 0.054, 0.9122], ["O", 0.8488, 0.7268, 0.6485], ["O", 0.2533, 0.6368, 0.6494], ["O", 0.2583, 0.5253, 0.8682], ["Al", 0.9915, 0.8452, 0.7923], ["O", 0.1481, 0.3064, 0.9625], ["O", 0.4724, 0.2535, 0.8962], ["Zr", 0.8038, 0.961, 0.935], ["O", 0.5009, 0.0238, 0.6484], ["N", 0.4954, 0.0217, 0.9562], ["O", 0.6664, 0.475, 0.8248], ["Al", 0.189, 0.1956, 0.734], ["O", 0.9614, 0.4816, 0.79], ["O", 0.5006, 0.5103, 0.6537], ["O", 0.672, 0.0021, 0.7041], ["O", 0.2014, 0.5409, 0.7546], ["O", 0.4576, 0.8126, 0.8621], ["O", 0.753, 0.7931, 0.7104], ["Al", 0.755, 0.2465, 0.8353], ["Al", 0.4859, 0.1676, 0.6643], ["Al", 0.6721, 0.1517, 0.9426], ["O", 0.3322, 0.1657, 0.6516], ["Al", 0.217, 0.3704, 0.8961], ["Al", 0.2786, 0.6982, 0.8706], ["N", 0.0049, 0.0021, 0.9592]]}, "structure_after_r2scan": {"lattice_angstrom": [[9.567, 5.524, 0.0], [-9.567, 5.524, 0.0], [0.0, 0.0, 45.857]], "sites_fractional": [["Ga", 0.9974, 0.4962, 0.6129], ["Ga", 0.1668, 0.833, 0.6091], ["Ga", 0.0009, 0.0022, 0.6115], ["Ga", 0.1694, 0.3323, 0.6138], ["Ga", 0.3223, 0.662, 0.6122], ["Ga", 0.3275, 0.1648, 0.6113], ["Ga", 0.4956, 0.4992, 0.6131], ["Ga", 0.6574, 0.8308, 0.6147], ["Ga", 0.5001, 0.0027, 0.6088], ["Ga", 0.6623, 0.3312, 0.6099], ["Ga", 0.8321, 0.6711, 0.6099], ["Ga", 0.8295, 0.1626, 0.6133], ["N", 0.1581, 0.6627, 0.5967], ["N", 0.3317, 0.0012, 0.5968], ["N", 0.1648, 0.1674, 0.5973], ["N", 0.3312, 0.5003, 0.5986], ["N", 0.4919, 0.8296, 0.5982], ["N", 0.4957, 0.3335, 0.5981], ["N", 0.6612, 0.6666, 0.5987], ["N", 0.8291, 0.9953, 0.5996], ["N", 0.6681, 0.1678, 0.5961], ["N", 0.8314, 0.501, 0.5987], ["N", 0.0009, 0.8363, 0.5969], ["N", 0.0006, 0.3297, 0.5992], ["Ga", 0.1654, 0.6656, 0.5547], ["Ga", 0.3333, 0.0006, 0.5545], ["Ga", 0.1664, 0.1673, 0.5551], ["Ga", 0.3328, 0.4997, 0.5558], ["Ga", 0.499, 0.8321, 0.5555], ["Ga", 0.4993, 0.3337, 0.5553], ["Ga", 0.6651, 0.6669, 0.5558], ["Ga", 0.8323, 0.9993, 0.5562], ["Ga", 0.6677, 0.167, 0.5545], ["Ga", 0.8339, 0.5003, 0.5554], ["Ga", 0.0004, 0.8342, 0.5546], ["Ga", 0.0004, 0.3325, 0.5562], ["N", 0.0, 0.5, 0.5413], ["N", 0.1667, 0.8333, 0.5413], ["N", 0.0, 0.0, 0.5413], ["N", 0.1667, 0.3333, 0.5413], ["N", 0.3333, 0.6667, 0.5413], ["N", 0.3333, 0.1667, 0.5413], ["N", 0.5, 0.5, 0.5413], ["N", 0.6667, 0.8333, 0.5413], ["N", 0.5, 0.0, 0.5413], ["N", 0.6667, 0.3333, 0.5413], ["N", 0.8333, 0.6667, 0.5413], ["N", 0.8333, 0.1667, 0.5413], ["Ga", 0.0, 0.5, 0.4986], ["Ga", 0.1667, 0.8333, 0.4986], ["Ga", 0.0, 0.0, 0.4986], ["Ga", 0.1667, 0.3333, 0.4986], ["Ga", 0.3333, 0.6667, 0.4986], ["Ga", 0.3333, 0.1667, 0.4986], ["Ga", 0.5, 0.5, 0.4986], ["Ga", 0.6667, 0.8333, 0.4986], ["Ga", 0.5, 0.0, 0.4986], ["Ga", 0.6667, 0.3333, 0.4986], ["Ga", 0.8333, 0.6667, 0.4986], ["Ga", 0.8333, 0.1667, 0.4986], ["N", 0.1667, 0.6667, 0.4846], ["N", 0.3333, 1.0, 0.4846], ["N", 0.1667, 0.1667, 0.4846], ["N", 0.3333, 0.5, 0.4846], ["N", 0.5, 0.8333, 0.4846], ["N", 0.5, 0.3333, 0.4846], ["N", 0.6667, 0.6667, 0.4846], ["N", 0.8333, 1.0, 0.4846], ["N", 0.6667, 0.1667, 0.4846], ["N", 0.8333, 0.5, 0.4846], ["N", 0.0, 0.8333, 0.4846], ["N", 1.0, 0.3333, 0.4846], ["Ga", 0.1667, 0.6667, 0.4419], ["Ga", 0.3333, 1.0, 0.4419], ["Ga", 0.1667, 0.1667, 0.4419], ["Ga", 0.3333, 0.5, 0.4419], ["Ga", 0.5, 0.8333, 0.4419], ["Ga", 0.5, 0.3333, 0.4419], ["Ga", 0.6667, 0.6667, 0.4419], ["Ga", 0.8333, 1.0, 0.4419], ["Ga", 0.6667, 0.1667, 0.4419], ["Ga", 0.8333, 0.5, 0.4419], ["Ga", 0.0, 0.8333, 0.4419], ["Ga", 1.0, 0.3333, 0.4419], ["N", 0.0, 0.5, 0.428], ["N", 0.1667, 0.8333, 0.428], ["N", 0.0, 0.0, 0.428], ["N", 0.1667, 0.3333, 0.428], ["N", 0.3333, 0.6667, 0.428], ["N", 0.3333, 0.1667, 0.428], ["N", 0.5, 0.5, 0.428], ["N", 0.6667, 0.8333, 0.428], ["N", 0.5, 0.0, 0.428], ["N", 0.6667, 0.3333, 0.428], ["N", 0.8333, 0.6667, 0.428], ["N", 0.8333, 0.1667, 0.428], ["Ga", 0.0, 0.5, 0.3853], ["Ga", 0.1667, 0.8333, 0.3853], ["Ga", 0.0, 0.0, 0.3853], ["Ga", 0.1667, 0.3333, 0.3853], ["Ga", 0.3333, 0.6667, 0.3853], ["Ga", 0.3333, 0.1667, 0.3853], ["Ga", 0.5, 0.5, 0.3853], ["Ga", 0.6667, 0.8333, 0.3853], ["Ga", 0.5, 0.0, 0.3853], ["Ga", 0.6667, 0.3333, 0.3853], ["Ga", 0.8333, 0.6667, 0.3853], ["Ga", 0.8333, 0.1667, 0.3853], ["N", 0.1667, 0.6667, 0.3713], ["N", 0.3333, 1.0, 0.3713], ["N", 0.1667, 0.1667, 0.3713], ["N", 0.3333, 0.5, 0.3713], ["N", 0.5, 0.8333, 0.3713], ["N", 0.5, 0.3333, 0.3713], ["N", 0.6667, 0.6667, 0.3713], ["N", 0.8333, 1.0, 0.3713], ["N", 0.6667, 0.1667, 0.3713], ["N", 0.8333, 0.5, 0.3713], ["N", 0.0, 0.8333, 0.3713], ["N", 1.0, 0.3333, 0.3713], ["H", 0.3333, 1.0, 0.3491], ["H", 0.1667, 0.1667, 0.3491], ["H", 0.3333, 0.5, 0.3491], ["H", 0.5, 0.8333, 0.3491], ["H", 0.6667, 0.6667, 0.3491], ["H", 0.6667, 0.1667, 0.3491], ["H", 0.8333, 0.5, 0.3491], ["H", 0.0, 0.8333, 0.3491], ["H", 1.0, 0.3333, 0.3491], ["Ga", 0.0053, 0.503, 0.9995], ["Ga", 0.1668, 0.8343, 0.0008], ["Ga", 0.0008, 0.0, 0.0005], ["Ga", 0.17, 0.3327, 0.0029], ["Ga", 0.3378, 0.6702, 0.0001], ["Ga", 0.338, 0.1703, 0.0001], ["Ga", 0.5063, 0.5022, 0.0027], ["Ga", 0.6682, 0.8346, 0.0028], ["Ga", 0.4996, 0.0023, 0.997], ["Ga", 0.6728, 0.334, 0.9949], ["Ga", 0.8403, 0.6686, 0.9988], ["Ga", 0.8352, 0.1655, 0.9996], ["N", 0.1699, 0.6678, 0.0136], ["N", 0.334, 0.0019, 0.0136], ["N", 0.1707, 0.1665, 0.0151], ["N", 0.3371, 0.5021, 0.0143], ["N", 0.5014, 0.8372, 0.0143], ["N", 0.5077, 0.334, 0.0132], ["N", 0.6746, 0.6694, 0.0146], ["N", 0.8355, 0.0015, 0.015], ["N", 0.6687, 0.169, 0.0127], ["N", 0.8362, 0.4991, 0.0124], ["N", 0.0011, 0.8333, 0.0147], ["N", 0.0024, 0.3356, 0.0142], ["Ga", 0.1668, 0.6665, 0.0564], ["Ga", 0.3339, 0.0004, 0.0561], ["Ga", 0.1673, 0.1659, 0.0571], ["Ga", 0.3338, 0.5007, 0.0569], ["Ga", 0.4999, 0.8348, 0.0565], ["Ga", 0.5018, 0.3325, 0.0561], ["Ga", 0.6689, 0.6675, 0.0569], ["Ga", 0.834, 0.0009, 0.0569], ["Ga", 0.6665, 0.1673, 0.0553], ["Ga", 0.8328, 0.499, 0.0555], ["Ga", 0.9997, 0.8331, 0.0567], ["Ga", 0.9993, 0.3335, 0.0566], ["N", 0.0, 0.5, 0.0706], ["N", 0.1667, 0.8333, 0.0706], ["N", 0.0, 0.0, 0.0706], ["N", 0.1667, 0.3333, 0.0706], ["N", 0.3333, 0.6667, 0.0706], ["N", 0.3333, 0.1667, 0.0706], ["N", 0.5, 0.5, 0.0706], ["N", 0.6667, 0.8333, 0.0706], ["N", 0.5, 0.0, 0.0706], ["N", 0.6667, 0.3333, 0.0706], ["N", 0.8333, 0.6667, 0.0706], ["N", 0.8333, 0.1667, 0.0706], ["Ga", 0.0, 0.5, 0.1133], ["Ga", 0.1667, 0.8333, 0.1133], ["Ga", 0.0, 0.0, 0.1133], ["Ga", 0.1667, 0.3333, 0.1133], ["Ga", 0.3333, 0.6667, 0.1133], ["Ga", 0.3333, 0.1667, 0.1133], ["Ga", 0.5, 0.5, 0.1133], ["Ga", 0.6667, 0.8333, 0.1133], ["Ga", 0.5, 0.0, 0.1133], ["Ga", 0.6667, 0.3333, 0.1133], ["Ga", 0.8333, 0.6667, 0.1133], ["Ga", 0.8333, 0.1667, 0.1133], ["N", 0.1667, 0.6667, 0.1272], ["N", 0.3333, 1.0, 0.1272], ["N", 0.1667, 0.1667, 0.1272], ["N", 0.3333, 0.5, 0.1272], ["N", 0.5, 0.8333, 0.1272], ["N", 0.5, 0.3333, 0.1272], ["N", 0.6667, 0.6667, 0.1272], ["N", 0.8333, 1.0, 0.1272], ["N", 0.6667, 0.1667, 0.1272], ["N", 0.8333, 0.5, 0.1272], ["N", 0.0, 0.8333, 0.1272], ["N", 1.0, 0.3333, 0.1272], ["Ga", 0.1667, 0.6667, 0.1699], ["Ga", 0.3333, 1.0, 0.1699], ["Ga", 0.1667, 0.1667, 0.1699], ["Ga", 0.3333, 0.5, 0.1699], ["Ga", 0.5, 0.8333, 0.1699], ["Ga", 0.5, 0.3333, 0.1699], ["Ga", 0.6667, 0.6667, 0.1699], ["Ga", 0.8333, 1.0, 0.1699], ["Ga", 0.6667, 0.1667, 0.1699], ["Ga", 0.8333, 0.5, 0.1699], ["Ga", 0.0, 0.8333, 0.1699], ["Ga", 1.0, 0.3333, 0.1699], ["N", 0.0, 0.5, 0.1839], ["N", 0.1667, 0.8333, 0.1839], ["N", 0.0, 0.0, 0.1839], ["N", 0.1667, 0.3333, 0.1839], ["N", 0.3333, 0.6667, 0.1839], ["N", 0.3333, 0.1667, 0.1839], ["N", 0.5, 0.5, 0.1839], ["N", 0.6667, 0.8333, 0.1839], ["N", 0.5, 0.0, 0.1839], ["N", 0.6667, 0.3333, 0.1839], ["N", 0.8333, 0.6667, 0.1839], ["N", 0.8333, 0.1667, 0.1839], ["Ga", 0.0, 0.5, 0.2265], ["Ga", 0.1667, 0.8333, 0.2265], ["Ga", 0.0, 0.0, 0.2265], ["Ga", 0.1667, 0.3333, 0.2265], ["Ga", 0.3333, 0.6667, 0.2265], ["Ga", 0.3333, 0.1667, 0.2265], ["Ga", 0.5, 0.5, 0.2265], ["Ga", 0.6667, 0.8333, 0.2265], ["Ga", 0.5, 0.0, 0.2265], ["Ga", 0.6667, 0.3333, 0.2265], ["Ga", 0.8333, 0.6667, 0.2265], ["Ga", 0.8333, 0.1667, 0.2265], ["N", 0.1667, 0.6667, 0.2405], ["N", 0.3333, 1.0, 0.2405], ["N", 0.1667, 0.1667, 0.2405], ["N", 0.3333, 0.5, 0.2405], ["N", 0.5, 0.8333, 0.2405], ["N", 0.5, 0.3333, 0.2405], ["N", 0.6667, 0.6667, 0.2405], ["N", 0.8333, 1.0, 0.2405], ["N", 0.6667, 0.1667, 0.2405], ["N", 0.8333, 0.5, 0.2405], ["N", 0.0, 0.8333, 0.2405], ["N", 1.0, 0.3333, 0.2405], ["H", 0.3333, 1.0, 0.2627], ["H", 0.1667, 0.1667, 0.2627], ["H", 0.3333, 0.5, 0.2627], ["H", 0.5, 0.8333, 0.2627], ["H", 0.6667, 0.6667, 0.2627], ["H", 0.6667, 0.1667, 0.2627], ["H", 0.8333, 0.5, 0.2627], ["H", 0.0, 0.8333, 0.2627], ["H", 1.0, 0.3333, 0.2627], ["N", 0.8382, 0.9924, 0.7453], ["O", 0.0987, 0.1964, 0.7644], ["O", 0.6609, 0.5855, 0.7762], ["O", 0.6789, 0.5393, 0.9143], ["Al", 0.6011, 0.5768, 0.8133], ["Al", 0.0067, 0.3184, 0.9479], ["Al", 0.7446, 0.7047, 0.898], ["O", 0.6727, 0.2487, 0.8028], ["Zr", 0.9452, 0.6334, 0.8533], ["Al", 0.0139, 0.8429, 0.6636], ["Al", 0.3133, 0.5228, 0.7876], ["O", 0.9327, 0.5418, 0.7383], ["Al", 0.6699, 0.873, 0.7291], ["Al", 0.8424, 0.8895, 0.8451], ["Al", 0.7652, 0.4249, 0.7206], ["N", 0.4661, 0.0296, 0.7565], ["O", 0.8931, 0.424, 0.8455], ["Al", 0.6052, 0.9747, 0.8796], ["N", 0.6201, 0.3649, 0.7473], ["O", 0.2905, 0.2794, 0.7019], ["Al", 0.2808, 0.42, 0.8409], ["O", 0.6196, 0.8253, 0.6541], ["O", 0.3878, 0.4735, 0.7575], ["Al", 0.2473, 0.764, 0.672], ["Al", 0.2728, 0.9686, 0.7646], ["Al", 0.5499, 0.4881, 0.7469], ["Zr", 0.4973, 0.3531, 0.9314], ["O", 0.2319, 0.2782, 0.863], ["O", 0.0799, 0.3944, 0.913], ["O", 0.1555, 0.8286, 0.9606], ["Zr", 0.7593, 0.4633, 0.7901], ["O", 0.6703, 0.7467, 0.825], ["O", 0.2962, 0.0557, 0.8563], ["Al", 0.1747, 0.1627, 0.6731], ["O", 0.2411, 0.6993, 0.9092], ["O", 0.7981, 0.155, 0.6528], ["Zr", 0.3192, 0.9045, 0.9302], ["O", 0.1505, 0.1884, 0.9103], ["O", 0.2904, 0.5345, 0.6961], ["O", 0.381, 0.4561, 0.9155], ["Al", 0.8068, 0.3103, 0.6651], ["Al", 0.0826, 0.5555, 0.9214], ["O", 0.2263, 0.8243, 0.7401], ["O", 0.4179, 0.4803, 0.8161], ["Al", 0.0078, 0.4064, 0.8196], ["Al", 0.9324, 0.9054, 0.7256], ["O", 0.905, 0.2726, 0.7536], ["Al", 0.1607, 0.1593, 0.9471], ["O", 0.0553, 0.0782, 0.7078], ["O", 0.9408, 0.5679, 0.907], ["O", 0.6267, 0.1421, 0.8605], ["O", 0.48, 0.1511, 0.7008], ["O", 0.883, 0.8385, 0.9173], ["Al", 0.3622, 0.4367, 0.6813], ["O", 0.651, 0.3051, 0.6503], ["O", 0.9201, 0.9408, 0.8059], ["O", 0.5272, 0.5189, 0.9629], ["O", 0.1755, 0.9598, 0.9144], ["O", 0.5149, 0.5392, 0.7108], ["Al", 0.0526, 0.7209, 0.725], ["Al", 0.3571, 0.5791, 0.7315], ["Al", 0.4616, 0.1202, 0.8736], ["O", 0.6287, 0.7679, 0.907], ["Zr", 0.8789, 0.1732, 0.7162], ["O", 0.0068, 0.9888, 0.8612], ["O", 0.2991, 0.1269, 0.7479], ["O", 0.1793, 0.9219, 0.7979], ["O", 0.0058, 0.8191, 0.7007], ["O", 0.4457, 0.9806, 0.895], ["O", 0.781, 0.2936, 0.7026], ["O", 0.1594, 0.8314, 0.6503], ["O", 0.8217, 0.7201, 0.864], ["O", 0.4843, 0.7666, 0.7359], ["Al", 0.2629, 0.9134, 0.8317], ["O", 0.9701, 0.453, 0.6528], ["N", 0.682, 0.3388, 0.951], ["Al", 0.1219, 0.4962, 0.6795], ["O", 0.172, 0.4294, 0.8131], ["O", 0.7534, 0.5293, 0.6939], ["N", 0.1573, 0.7371, 0.8502], ["O", 0.0456, 0.0103, 0.6517], ["O", 0.9917, 0.8284, 0.7534], ["Al", 0.0206, 0.4574, 0.7561], ["Zr", 0.6791, 0.64, 0.6799], ["Al", 0.5625, 0.0719, 0.7908], ["O", 0.3329, 0.2045, 0.9592], ["Al", 0.4072, 0.8787, 0.7307], ["O", 0.0346, 0.3326, 0.6972], ["O", 0.7267, 0.9573, 0.8555], ["O", 0.355, 0.6774, 0.9599], ["Al", 0.5744, 0.9408, 0.6721], ["N", 0.8388, 0.1645, 0.9577], ["O", 0.6637, 0.825, 0.9623], ["Al", 0.8085, 0.5222, 0.935], ["O", 0.9186, 0.6772, 0.8103], ["O", 0.4026, 0.8596, 0.6916], ["O", 0.4095, 0.6989, 0.7969], ["Zr", 0.9111, 0.1003, 0.7843], ["O", 0.6754, 0.0024, 0.7938], ["O", 0.881, 0.6712, 0.9588], ["Al", 0.482, 0.185, 0.7369], ["O", 0.0207, 0.4845, 0.9581], ["Al", 0.0235, 0.8574, 0.9406], ["Al", 0.165, 0.091, 0.8776], ["Zr", 0.5515, 0.8395, 0.822], ["O", 0.1181, 0.6465, 0.6961], ["O", 0.2071, 0.3229, 0.6534], ["O", 0.8983, 0.2231, 0.8202], ["Zr", 0.4866, 0.6432, 0.938], ["O", 0.4339, 0.9666, 0.8173], ["O", 0.7015, 0.0513, 0.9125], ["O", 0.8477, 0.7235, 0.649], ["O", 0.2534, 0.6358, 0.6499], ["O", 0.2579, 0.5204, 0.8686], ["Al", 0.9914, 0.8387, 0.7922], ["O", 0.1452, 0.3023, 0.9628], ["O", 0.4734, 0.248, 0.8968], ["Zr", 0.8036, 0.9585, 0.9348], ["O", 0.5005, 0.0204, 0.649], ["N", 0.4939, 0.0196, 0.9564], ["O", 0.6695, 0.4718, 0.8253], ["Al", 0.1919, 0.191, 0.7344], ["O", 0.9634, 0.4764, 0.7904], ["O", 0.4999, 0.5076, 0.6541], ["O", 0.6718, 0.9994, 0.7044], ["O", 0.2043, 0.5359, 0.7549], ["O", 0.4581, 0.8077, 0.8625], ["O", 0.753, 0.7914, 0.7103], ["Al", 0.7583, 0.241, 0.8357], ["Al", 0.4859, 0.1643, 0.6648], ["Al", 0.6701, 0.149, 0.9425], ["O", 0.3318, 0.161, 0.6521], ["Al", 0.2164, 0.3675, 0.896], ["Al", 0.2791, 0.694, 0.8708], ["N", 0.0047, 0.9996, 0.9596]]}, "definitions": "The barrier for holes is the channel's valence edge less the insulator's, and that for electrons is the insulator's conduction edge less the channel's. By our own rule, the glass's valence edge passes over one filled level for every 20 anions, which in oxides usually puts it 0.2 to 0.7 eV under the highest, and with nitrogen can put it further. Its conduction edge passes over up to as many empty levels that are spread over fewer than ten atoms.", "notes_on_the_results": {"known_limit": "Against 12 measured cases on GaN and SiC, ten of this method's conduction edges were within about 0.8 eV, as often high as low. MgO's was about 3 eV too low, and that of an oxide of Al and Ti 1.5 eV too high. So a change in the barrier for electrons between insulators was no better than predicting none. "}, "run_times": ["r²SCAN and HSE06 on the channel's crystal (4 atoms): 11 s on 16 vCPUs (Intel Xeon).", "melt, quench and vibrations of the glass with PET-MAD, 6 runs (116 atoms): 2,374 to 2,609 s each on 4 vCPUs (AMD EPYC).", "r²SCAN relaxation of the glass in the DFT code, 6 runs (116 atoms): 86 to 431 s each on 16 vCPUs (AMD EPYC, Intel Xeon).", "levels of the glass in the DFT code, once with HSE06 and twice with dielectric-dependent PBE0, 6 runs (116 atoms): 149 to 804 s each on 16 vCPUs (AMD EPYC, Intel Xeon).", "melt and quench of the insulator on the channel with PET-MAD, 10 runs (303 atoms): 665 to 1,702 s each on 16 vCPUs (AMD EPYC, Intel Xeon).", "r²SCAN relaxation of the stack in the DFT code, 10 runs (393 atoms): 339 to 525 s each on 16 vCPUs (AMD EPYC, Intel Xeon)."]}